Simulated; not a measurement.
{"material": "amorphous SiO₂/largely crystalline HfO₂ with an oxide layer of 50% Ge and 50% Lu, at 10.9×10¹⁴ cations/cm²", "family": "thinner and thicker dipole layers between amorphous silica and largely crystalline hafnia", "design": {"dopant": "Ge", "codopant": "Lu", "share": 50, "cations": 12}, "added_cations_1e14_per_cm2": {"Ge": 5.44, "Lu": 5.44}, "method": "Learned potentials made this structure. NEP89 quenched the two films, and PET-MAD relaxed them, and then, with every mass set to 25 u, melted the middle of the stack at 5000 K, held it at 3200 K for 4.5 ps, cooled it to 1400 K in 9 ps and then to 100 K, and relaxed it. r²SCAN at 500 eV (PAW, Γ point, dipole correction) then relaxed it for up to 12 steps, towards 0.12 eV/Å. Atoms tagged 0 stayed where the potentials put them, and those tagged 2 moved as one body. The undoped stacks' and crystalline oxides' values were calculated beforehand in the DFT code, with the same PAW files. A threshold shift is the vacuum step of a blank, which is the same stack with a layer of HfO₂, less this stack's. The blank's layer has as many cations as this one. What HSE06 adds to the blank is taken from a blank with eight. No cell was tested for whether bonds still join the silica to the hafnia.", "check_against_measurements": "At this dose the method failed its check. With La, Al and Y, mean shifts from the blank were 0.37 V off, where predicting no shift gives 0.29, though the three came out in the measured order. From the stack with no layer, which wasn't the check's zero, they were 0.20 V off. The measured values were interpolated or scaled from other doses, and the other elements and quantities are unchecked at this one. No measured shift was compared for Ge. No measured shift was compared for Lu.", "limits": "There is no silicon channel, gate metal or fixed charge, and the layer was put at the interface by hand. The potentials have no explicit long-range electrostatics. PET-MAD's energies favour large dipoles more than r²SCAN's do, so it probably exaggerates differences between layers. The slab's free faces can set its gap. The melt's height is fixed by an assumed volume for each oxide, which the added thickness mostly repeats.", "note": "This is one small glass. Its step scatters from glass to glass by 0.6 to 1.2 V, depending on the layer, so only the mean of many is a prediction. A state's shares are as the DFT code divides it among the atoms, and another division would give other shares.", "zero_of_the_shifts": "The blank only adds HfO₂ to HfO₂, which should shift nothing, yet its vacuum step lies 0.41 ± 0.05 V from that of the stack with no layer, for an unknown cause. So the zero of these shifts is unsure by about that much, and those from the blank were mostly more negative than the measured ones. This layer's mean shift is negative from the blank and positive from the stack with no layer, so the calculation doesn't show which way it moves a threshold.", "threshold_shift_of_all_cells_V": {"mean": -0.181, "standard_error": 0.082, "cells": 127, "mean_from_the_stack_with_no_layer": 0.219}, "r2SCAN": {"vacuum_step_hafnia_less_silica_eV": -2.703, "slab_gap_eV": 1.741, "highest_filled_state_shares": {"O": 0.93, "Si": 0.07, "Hf": 0.0, "Lu": 0.0, "Ge": 0.0}, "lowest_empty_state_shares": {"O": 0.39, "Si": 0.0, "Hf": 0.61, "Lu": 0.0, "Ge": 0.0}, "threshold_shift_V": 0.893, "largest_force_left_eV_per_angstrom": 0.069, "dopants": {"Ge": {"effective_coordination_number": 4.16, "oxygen_bond_angstrom": 1.79, "share_of_its_oxygens_on_Si": 0.1, "share_of_its_oxygens_on_Hf": 0.4}, "Lu": {"effective_coordination_number": 5.48, "oxygen_bond_angstrom": 2.213, "share_of_its_oxygens_on_Si": 0.22, "share_of_its_oxygens_on_Hf": 0.48}}, "Si_O_Si_bridges": 44, "oxygens_on_one_Si": 8, "O_O_bonds": 0}, "structure_from_the_learned_potentials": {"cell_angstrom": [10.5, 10.5, 31.0], "elements": "O Si Si Si O O O Si O O O Si Si O Si O Si Si Si O Si O O Si O O O Si Si O O O O O Si O O Si O O Si O O O O Si O O Si O O O O Si O Si O O O Si Si O O Si O O O O O O O O Hf O O Hf O O O O Hf O O Hf Hf O Hf O O O Hf O Hf O O O O O Hf O Hf O O O Hf O O Hf O O Hf Hf O O Hf O O O O Hf Hf O O O O Hf O Hf O O Hf O O O Hf O O O Hf O Hf O O Hf O O Lu O O O O Lu Lu Ge O O O O Ge O O Lu O Ge O Lu O O Ge Ge O Ge Lu O O O O", "tags": "111000111110010001101110010110011100010110000011001010110000011100100001212122111212211222111112212121112212111121222211221111222212112222221121111111111111111111111111111111111", "positions_angstrom": [[8.973, 3.146, 15.551], [4.556, 4.216, 11.658], [6.69, 6.975, 9.437], [1.159, 3.825, 6.277], [6.919, 7.622, 6.293], [6.469, 1.469, 6.514], [10.384, 4.321, 10.295], [10.32, 4.395, 11.956], [7.203, 9.338, 13.205], [7.543, 0.586, 11.347], [1.709, 10.153, 10.742], [8.874, 3.632, 6.603], [10.361, 4.846, 8.778], [3.501, 8.355, 11.075], [3.841, 4.795, 6.081], [1.033, 4.197, 7.864], [7.846, 0.888, 7.192], [8.305, 1.344, 10.163], [3.296, 9.888, 10.496], [4.77, 3.497, 5.682], [7.597, 4.364, 10.968], [9.869, 0.94, 10.302], [1.302, 8.105, 14.328], [8.081, 8.376, 7.177], [1.217, 0.791, 8.514], [6.176, 4.197, 11.731], [1.856, 8.238, 7.695], [4.275, 1.315, 12.682], [0.511, 10.48, 9.7], [8.982, 2.022, 6.896], [10.392, 9.069, 9.147], [7.496, 5.631, 9.921], [5.921, 7.451, 10.801], [5.827, 1.194, 13.19], [2.26, 1.358, 7.411], [3.602, 4.779, 7.68], [3.718, 9.927, 8.905], [7.219, 0.45, 12.901], [2.317, 4.683, 5.489], [7.982, 2.944, 10.25], [8.839, 1.549, 15.314], [7.567, 8.204, 8.736], [1.594, 2.268, 6.263], [10.159, 4.002, 5.651], [4.715, 6.122, 5.76], [6.066, 3.047, 6.565], [4.014, 2.949, 12.519], [7.704, 1.072, 16.41], [0.318, 7.854, 8.17], [0.245, 6.421, 8.944], [3.638, 8.071, 16.516], [8.157, 9.908, 6.636], [3.394, 0.468, 13.698], [4.162, 3.597, 8.623], [0.301, 3.142, 12.727], [4.587, 7.342, 11.723], [7.372, 3.883, 6.041], [3.384, 2.216, 8.224], [7.768, 0.681, 8.777], [3.17, 9.232, 7.528], [5.41, 7.195, 6.769], [4.037, 3.983, 10.15], [0.564, 5.826, 12.45], [6.232, 8.362, 14.061], [5.585, 6.609, 8.284], [2.811, 0.039, 6.635], [4.167, 0.548, 11.216], [9.612, 7.793, 7.05], [8.996, 4.578, 7.925], [4.389, 8.449, 6.837], [5.712, 3.369, 8.137], [4.818, 8.046, 13.221], [4.204, 0.009, 25.082], [3.983, 7.739, 19.504], [5.677, 0.01, 23.698], [5.617, 8.95, 20.238], [2.912, 8.767, 25.455], [8.197, 7.008, 23.503], [7.025, 0.087, 19.668], [7.026, 8.83, 21.818], [0.383, 8.558, 19.365], [8.2, 3.509, 23.504], [1.716, 8.67, 21.914], [4.205, 3.51, 25.085], [6.789, 5.262, 23.989], [9.587, 6.66, 14.828], [0.462, 5.252, 20.1], [5.672, 7.011, 23.695], [0.106, 1.759, 25.506], [0.105, 8.761, 25.508], [5.731, 1.798, 19.54], [7.235, 3.363, 19.626], [8.413, 3.437, 21.362], [9.42, 8.928, 20.806], [9.539, 5.371, 21.585], [2.951, 0.011, 23.497], [5.352, 8.758, 25.511], [4.256, 8.714, 21.717], [9.457, 3.509, 25.086], [0.81, 7.409, 17.246], [1.538, 5.264, 23.984], [2.133, 1.762, 21.755], [4.861, 3.012, 20.851], [8.167, 5.379, 17.004], [1.542, 1.762, 23.982], [0.421, 7.013, 23.693], [5.013, 3.532, 18.446], [6.792, 1.76, 23.991], [5.016, 0.887, 17.624], [1.555, 6.99, 19.853], [6.568, 10.02, 16.831], [8.374, 7.037, 21.302], [5.677, 3.511, 23.698], [7.008, 5.07, 21.719], [1.541, 8.762, 23.981], [0.426, 0.011, 23.692], [0.103, 5.261, 25.508], [5.35, 5.261, 25.511], [0.523, 4.824, 17.928], [3.102, 3.682, 21.452], [9.454, 7.01, 25.085], [8.203, 0.004, 23.505], [1.871, 3.732, 19.943], [6.769, 6.97, 20.062], [5.858, 8.588, 18.144], [8.26, 0.096, 21.385], [2.949, 3.512, 23.501], [9.459, 0.008, 25.084], [8.163, 5.262, 25.459], [8.166, 1.762, 25.46], [2.85, 10.324, 21.4], [2.909, 5.266, 25.454], [0.159, 9.674, 17.704], [9.752, 3.629, 19.82], [6.79, 8.76, 23.988], [2.945, 7.02, 23.499], [0.424, 3.512, 23.693], [2.913, 1.763, 25.454], [4.202, 7.012, 25.083], [5.353, 1.76, 25.511], [2.99, 7.114, 21.342], [1.78, 5.35, 21.873], [8.163, 8.76, 25.461], [5.81, 4.938, 19.968], [5.806, 4.531, 15.65], [6.865, 7.029, 14.58], [7.759, 5.158, 14.944], [8.35, 1.123, 13.836], [9.41, 6.839, 19.428], [8.137, 8.755, 16.747], [1.574, 5.416, 15.206], [7.632, 7.078, 17.985], [0.717, 1.906, 19.878], [4.346, 7.26, 17.824], [2.36, 0.239, 16.144], [5.624, 9.389, 15.224], [10.153, 1.783, 17.966], [3.589, 2.956, 16.187], [4.635, 4.267, 16.851], [4.135, 5.788, 11.995], [2.119, 1.549, 18.144], [9.18, 3.672, 17.672], [4.492, 0.282, 20.255], [3.436, 1.43, 16.985], [8.649, 4.706, 12.178], [3.185, 9.166, 14.714], [10.208, 0.586, 15.557], [5.603, 5.976, 18.06], [0.748, 0.724, 17.071], [1.523, 5.84, 16.901], [1.406, 10.228, 19.979], [0.661, 6.435, 14.066], [10.107, 8.572, 15.814], [9.582, 1.57, 21.299], [7.054, 1.768, 21.809], [3.283, 5.577, 17.386], [4.216, 5.458, 21.042]]}, "structure_after_r2SCAN": {"cell_angstrom": [10.5, 10.5, 31.0], "elements": "O Si Si Si O O O Si O O O Si Si O Si O Si Si Si O Si O O Si O O O Si Si O O O O O Si O O Si O O Si O O O O Si O O Si O O O O Si O Si O O O Si Si O O Si O O O O O O O O Hf O O Hf O O O O Hf O O Hf Hf O Hf O O O Hf O Hf O O O O O Hf O Hf O O O Hf O O Hf O O Hf Hf O O Hf O O O O Hf Hf O O O O Hf O Hf O O Hf O O O Hf O O O Hf O Hf O O Hf O O Lu O O O O Lu Lu Ge O O O O Ge O O Lu O Ge O Lu O O Ge Ge O Ge Lu O O O O", "tags": "111000111110010001101110010110011100010110000011001010110000011100100001212122111212211222111112212121112212111121222211221111222212112222221121111111111111111111111111111111111", "positions_angstrom": [[8.951, 3.23, 15.19], [4.558, 4.304, 11.653], [6.702, 6.967, 9.42], [1.159, 3.825, 6.277], [6.919, 7.622, 6.293], [6.469, 1.469, 6.514], [10.314, 4.251, 10.259], [10.322, 4.42, 11.909], [7.286, 9.345, 13.337], [7.452, 0.373, 11.216], [1.712, 10.165, 10.737], [8.874, 3.632, 6.603], [10.361, 4.846, 8.778], [3.572, 8.487, 11.178], [3.841, 4.795, 6.081], [1.033, 4.197, 7.864], [7.846, 0.888, 7.192], [8.273, 1.287, 10.179], [3.305, 9.966, 10.482], [4.77, 3.497, 5.682], [7.584, 4.362, 10.965], [9.848, 0.924, 10.329], [1.171, 8.23, 14.018], [8.081, 8.376, 7.177], [1.217, 0.791, 8.514], [6.178, 4.318, 11.783], [1.856, 8.238, 7.695], [4.286, 1.397, 12.549], [0.502, 10.485, 9.7], [8.982, 2.022, 6.896], [10.392, 9.069, 9.147], [7.493, 5.61, 9.895], [5.958, 7.464, 10.793], [5.822, 1.169, 13.081], [2.26, 1.358, 7.411], [3.602, 4.779, 7.68], [3.718, 9.927, 8.905], [7.197, 0.403, 12.785], [2.317, 4.683, 5.489], [7.907, 2.876, 10.36], [8.884, 1.64, 14.93], [7.567, 8.204, 8.736], [1.594, 2.268, 6.263], [10.159, 4.002, 5.651], [4.715, 6.122, 5.76], [6.066, 3.047, 6.565], [4.041, 3.026, 12.5], [7.738, 1.131, 16.014], [0.318, 7.854, 8.17], [0.245, 6.421, 8.944], [3.433, 8.034, 16.127], [8.157, 9.908, 6.636], [3.344, 0.531, 13.471], [4.162, 3.597, 8.623], [0.321, 3.282, 12.802], [4.642, 7.405, 11.728], [7.372, 3.883, 6.041], [3.384, 2.216, 8.224], [7.768, 0.681, 8.777], [3.17, 9.232, 7.528], [5.41, 7.195, 6.769], [4.08, 4.038, 10.141], [0.511, 5.939, 12.153], [6.222, 8.462, 14.208], [5.585, 6.609, 8.284], [2.811, 0.039, 6.635], [4.178, 0.702, 11.058], [9.612, 7.793, 7.05], [8.996, 4.578, 7.925], [4.389, 8.449, 6.837], [5.712, 3.369, 8.137], [4.931, 8.044, 13.243], [4.042, -0.02, 24.672], [3.809, 7.735, 19.124], [5.514, -0.019, 23.287], [5.44, 8.924, 19.837], [2.75, 8.738, 25.044], [8.034, 6.98, 23.092], [6.926, 0.081, 19.147], [6.867, 8.818, 21.398], [0.196, 8.514, 18.853], [8.038, 3.48, 23.094], [1.566, 8.652, 21.54], [4.042, 3.481, 24.674], [6.626, 5.234, 23.578], [9.456, 6.76, 14.474], [0.307, 5.25, 19.696], [5.509, 6.982, 23.284], [-0.057, 1.73, 25.095], [-0.057, 8.732, 25.097], [5.616, 1.838, 19.26], [7.118, 3.385, 19.257], [8.278, 3.436, 20.963], [9.25, 8.924, 20.368], [9.368, 5.353, 21.186], [2.789, -0.018, 23.086], [5.19, 8.73, 25.1], [4.1, 8.678, 21.327], [9.294, 3.48, 24.675], [0.576, 7.407, 16.903], [1.376, 5.235, 23.573], [1.995, 1.74, 21.356], [4.716, 3.049, 20.522], [8.064, 5.31, 16.644], [1.379, 1.733, 23.571], [0.258, 6.984, 23.282], [4.893, 3.579, 18.122], [6.629, 1.731, 23.58], [4.983, 1.008, 17.362], [1.376, 7.004, 19.462], [6.637, 10.208, 16.798], [8.217, 7.028, 20.849], [5.514, 3.482, 23.288], [6.846, 5.059, 21.344], [1.378, 8.733, 23.57], [0.263, -0.018, 23.281], [-0.059, 5.232, 25.097], [5.188, 5.232, 25.1], [0.385, 4.826, 17.565], [2.941, 3.693, 21.048], [9.292, 6.982, 24.674], [8.04, -0.025, 23.094], [1.725, 3.728, 19.549], [6.621, 6.934, 19.623], [5.664, 8.57, 17.77], [8.126, 0.062, 20.952], [2.787, 3.483, 23.09], [9.297, -0.021, 24.674], [8.001, 5.234, 25.048], [8.003, 1.733, 25.049], [2.696, 10.299, 20.983], [2.747, 5.237, 25.044], [0.254, 9.718, 17.251], [9.639, 3.581, 19.466], [6.628, 8.731, 23.578], [2.782, 6.991, 23.088], [0.262, 3.484, 23.282], [2.75, 1.734, 25.043], [4.039, 6.983, 24.673], [5.191, 1.731, 25.1], [2.815, 7.106, 20.931], [1.607, 5.339, 21.474], [8.001, 8.731, 25.05], [5.651, 4.957, 19.587], [5.705, 4.567, 15.252], [6.816, 7.189, 14.952], [7.695, 5.163, 14.577], [8.399, 1.231, 13.459], [9.252, 6.812, 19.026], [8.181, 8.914, 16.717], [1.49, 5.537, 14.866], [7.432, 7.053, 17.444], [0.603, 1.878, 19.504], [4.193, 7.29, 17.438], [2.388, 0.333, 15.83], [5.575, 9.566, 15.228], [10.115, 1.781, 17.579], [3.524, 3.055, 15.859], [4.565, 4.373, 16.516], [4.121, 5.873, 11.975], [2.103, 1.596, 17.845], [9.06, 3.642, 17.322], [4.398, 0.267, 19.928], [3.42, 1.543, 16.674], [8.629, 4.738, 12.174], [3.092, 9.22, 14.414], [10.232, 0.67, 15.17], [5.426, 5.957, 17.626], [0.78, 0.791, 16.681], [1.384, 5.875, 16.565], [1.247, 10.177, 19.599], [0.559, 6.555, 13.757], [9.965, 8.699, 15.44], [9.42, 1.549, 20.934], [6.862, 1.712, 21.353], [3.117, 5.61, 17.089], [4.047, 5.465, 20.65]]}, "run_times": ["melt and quench of 2 cells with the learned potential PET-MAD, 64 runs (177 atoms): 4,263 to 6,006 s each on 4 vCPUs (AMD EPYC).", "r²SCAN relaxation, 127 runs (177 atoms): 154 to 1,325 s each on 16 vCPUs (AMD EPYC, Intel Xeon).", "HSE06 single point, 4 runs (177 atoms): 616 to 988 s each on 16 vCPUs (AMD EPYC, Intel Xeon).", "r²SCAN relaxation (177 atoms): 655 s on 16 vCPUs (Intel Xeon)."]}